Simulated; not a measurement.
{"formula": "Sr2BiInSe5", "space_group": "Cmc2_1", "property": "surface energy and band edges", "of": {"face": "(0 0 1)", "terminations": ["Sr, with Se at 0.08 Å beneath it as cut", "Se, with Sr at 0.59 Å, Se at 1.19 Å and In at 2.26 Å beneath it as cut"]}, "method": {"name": "r²SCAN+rVV10 on a slab", "program": "dft"}, "notes": ["The cut breaks 17.9 Sr–Se (3.23 to 3.63 Å) bonds per nm², for the two new faces together.", "The slab's two sides differ, so its energy and stress are their means, and any pair of numbers is in the order of the terminations.", "The slab is bare and stoichiometric. A learned potential (PET-OMat) chose its cut.", "The values leave out spin–orbit coupling.", "The remaining notes are on the crystal's structure and ground state.", "With spin–orbit coupling a gap in r²SCAN+rVV10 is usually too narrow, so it needn't be nearer the real one than the gap without."], "caution": "Some of these results are doubtful; see the notes after them.", "structure": {"cell": {"a": 4.209, "b": 18.587, "c": 12.927}, "sites": [["Sr", "4a", 0, 0.1114, 0], ["Sr", "4a", 0, 0.1281, 0.3684], ["Bi", "4a", 0, 0.216, 0.6588], ["In", "4a", 0, 0.4441, 0.2399], ["Se", "4a", 0, 0.045, 0.6226], ["Se", "4a", 0, 0.282, 0.0065], ["Se", "4a", 0, 0.3128, 0.3222], ["Se", "4a", 0, 0.3627, 0.6812], ["Se", "4a", 0, 0.494, 0.9143]], "relaxed_in": "r²SCAN+rVV10", "starting_structure": "a calculated one from the Alexandria database", "slab": {"atoms": 36, "thickness_A": 25.9, "surface_cell": {"a": 4.21, "b": 9.53, "gamma": 77.2}}}, "values": {"mean_surface_energy_J_per_m2": null, "ionisation_energy_eV": null, "electron_affinity_eV": null}, "ground_state": {"method": "r²SCAN+rVV10", "program": "dft", "energy_above_hull_meV_per_atom": 0, "magnetic_order": "none"}, "notes_on_the_results": {"notes": ["As cut, the slab has an electric field inside, from a polar cut or from charge that passes between its sides, and it wasn't relaxed. Another termination of this face needn't have one. Such a field tilts a slab's levels, and makes its energy depend on its thickness. So its figures are unreliable, and none is given as a value.", "The remaining notes are on the crystal's structure and ground state.", "Spin–orbit coupling narrows the gap in r²SCAN+rVV10 little, if at all. In our tests on such compounds of Pb, Bi or Po, that gap was typically 20 to 30% narrower than HSE06's, which may itself be too wide."], "on_the_method": {"known_error": "None applies, since it gives no value."}}, "run_times": {"this_property": ["The learned potential PET-OMat, first guess at the structure, which DFT may not use (18 atoms): 10 s on 4 vCPUs (Intel Xeon).", "The learned potential PET-OMat, screening and relaxations of candidate slabs, 4 runs (at most 128 atoms): from 38 s (1 face) to 5.7 min (15 faces) on 16 vCPUs, summing to 9.5 min.", "r²SCAN+rVV10 relaxation in a fixed cell, 7 runs (cell with vacuum): from 20 s (36 atoms, 4 k-points, 6 steps) to 5.0 min (144 atoms, 2 k-points, 9 steps) on 16 vCPUs, summing to 16 min.", "r²SCAN+rVV10 single point, 21 runs: from 15 s (18 atoms, 70 k-points) to 9.1 min (144 atoms, 4 k-points, cell with vacuum) on 16 vCPUs, summing to 49 min.", "r²SCAN+rVV10 single point, 5 runs: from 16 s (36 atoms, 3 k-points, cell with vacuum) to 21 s (18 atoms, 48 k-points) on 4 vCPUs (AMD EPYC), summing to 87 s.", "r²SCAN+rVV10 single point with band energies, 3 runs (cell with vacuum): from 3.0 min (54 atoms, 10 k-points, bands at 21 k-points) to 13 min (144 atoms, 4 k-points, bands at 9 k-points) on 16 vCPUs (Intel Xeon), summing to 26 min.", "r²SCAN+rVV10 single point with band energies, 2 runs (18 atoms, bands at 1 k-point): 11 s (20 k-points) and 19 s (60 k-points) on 4 vCPUs (AMD EPYC).", "HSE06 single point with band energies (18 atoms, 60 k-points, bands at 1 k-point): 33 s on 32 vCPUs (AMD EPYC).", "HSE06 single point, 2 runs (cell with vacuum): 2.0 min (36 atoms, 3 k-points) and 3.8 min (90 atoms, 1 k-point) on 16 vCPUs (Intel Xeon).", "Together these used 29 vCPU-hours.", "These runs were for 7 cuts of its faces together."]}}